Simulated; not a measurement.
{"series": "Guests in place of Si at the (131) twin boundary of TiSi2 (C54)", "what_changes": "the guest", "about": "These values are gathered from the members' own records, and the series may have further members that aren't given here. A pair of members is compared in the methods that have both. The methods disagree on it if two put it in opposite orders, each by more than any stated margin, and it's otherwise too close to tell if one is within that margin. Signs are counted likewise. A percentage is null where the mean size is within the margin. Agreement between methods doesn't show that they're right.", "quantities": [{"quantity": "segregation energy, in eV: the guest's lowest form at the boundary less its lowest in the bulk, so negative where it's bound", "methods_and_checks": [{"for": ["B in place of Si", "C in place of Si", "Mg in place of Si", "Al in place of Si", "P in place of Si", "S in place of Si", "Cl in place of Si", "Ti in place of Si", "Ni in place of Si", "Zn in place of Si", "As in place of Si", "Mo in place of Si", "Ru in place of Si", "Sn in place of Si", "Sb in place of Si", "Ta in place of Si", "W in place of Si"], "about": "r²SCAN relaxations, from a learned potential's search, with the other methods as single points on those structures, scaled to their own lattices. They're at 0 K, with one guest in a small periodic cell. A guest is kept to its named sort of site, in the bulk too, though it may prefer another. In our tests on 6 cases in conducting compounds, twice the area moved the lowest segregation energy by 0.03 eV on average (3% of the mean size, and at most 0.05 eV), and the change in the work of separation by 0.02 eV on average (2% of the mean size, and at most 0.03 eV). Harder searches on other potentials found a form over 0.05 eV lower, in the bulk or at the boundary, in 1 of 20 random cases, and on the faces in 1 of 20. The wider cells were of NiAl, RuAl and TiN, the searches were in those, ZrN and TaN, and neither had a silicide or an antisite. Too few measurements could be compared to pass or fail our segregation energies in conducting compounds. Against the only one, a loosely measured free energy in NiAl, r²SCAN bound the guest too strongly, by 438% of the measured size."}, {"for": ["Mn in place of Si", "Co in place of Si"], "about": "r²SCAN relaxations, from a learned potential's search, with the other methods as single points on those structures, scaled to their own lattices. They're at 0 K, with one guest in a small periodic cell. A guest is kept to its named sort of site, in the bulk too, though it may prefer another. In our tests on 6 cases in conducting compounds, twice the area moved the lowest segregation energy by 0.03 eV on average (3% of the mean size, and at most 0.05 eV), and the change in the work of separation by 0.02 eV on average (2% of the mean size, and at most 0.03 eV). Harder searches on other potentials found a form over 0.05 eV lower, in the bulk or at the boundary, in 1 of 20 random cases, and on the faces in 1 of 20. The wider cells were of NiAl, RuAl and TiN, the searches were in those, ZrN and TaN, and neither had a silicide or an antisite. Too few measurements could be compared to pass or fail our segregation energies in conducting compounds. Against the only one, a loosely measured free energy in NiAl, r²SCAN bound the guest too strongly, by 438% of the measured size."}], "members": [{"member": "B in place of Si", "r²SCAN": -1.08, "PBEsol": -0.85, "RPBE": -0.92}, {"member": "C in place of Si", "r²SCAN": -1.52, "PBEsol": -1.38, "RPBE": -1.41}, {"member": "Mg in place of Si", "r²SCAN": -0.7, "PBEsol": -0.74, "RPBE": -0.65}, {"member": "Al in place of Si", "r²SCAN": -0.21, "PBEsol": -0.26, "RPBE": -0.21}, {"member": "P in place of Si", "r²SCAN": -0.1, "PBEsol": -0.08, "RPBE": -0.1}, {"member": "S in place of Si", "r²SCAN": -0.26, "PBEsol": -0.24, "RPBE": -0.27}, {"member": "Cl in place of Si", "r²SCAN": -0.36, "PBEsol": -0.28, "RPBE": -0.37}, {"member": "Ti in place of Si", "r²SCAN": -0.99, "PBEsol": -0.97, "RPBE": -0.91}, {"member": "Mn in place of Si", "r²SCAN": -0.79, "PBEsol": -0.82, "RPBE": -0.75}, {"member": "Co in place of Si", "r²SCAN": -1.22, "PBEsol": -1.48, "RPBE": -1.29}, {"member": "Ni in place of Si", "r²SCAN": -1.24, "PBEsol": -1.2, "RPBE": -1.08}, {"member": "Zn in place of Si", "r²SCAN": -0.57, "PBEsol": -0.51, "RPBE": -0.46}, {"member": "As in place of Si", "r²SCAN": -0.02, "PBEsol": -0.03, "RPBE": -0.04}, {"member": "Mo in place of Si", "r²SCAN": -1.08, "PBEsol": -0.99, "RPBE": -0.97}, {"member": "Ru in place of Si", "r²SCAN": -1.44, "PBEsol": -1.42, "RPBE": -1.34}, {"member": "Sn in place of Si", "r²SCAN": -0.11, "PBEsol": -0.15, "RPBE": -0.13}, {"member": "Sb in place of Si", "PBEsol": -0.02, "RPBE": -0.03}, {"member": "Ta in place of Si", "r²SCAN": -1.05, "PBEsol": -0.99, "RPBE": -0.95}, {"member": "W in place of Si", "r²SCAN": -0.92, "PBEsol": -0.83, "RPBE": -0.82}]}, {"quantity": "change in the ideal work of separation, in eV for each guest, when the boundary is parted into two free faces, with the guest in its lowest form on or just under either face", "methods_and_checks": [{"for": ["B in place of Si", "C in place of Si", "Mg in place of Si", "Al in place of Si", "P in place of Si", "S in place of Si", "Cl in place of Si", "Ti in place of Si", "Ni in place of Si", "Zn in place of Si", "As in place of Si", "Mo in place of Si", "Ru in place of Si", "Sn in place of Si", "Sb in place of Si", "Ta in place of Si", "W in place of Si"], "about": "r²SCAN relaxations, from a learned potential's search, with the other methods as single points on those structures, scaled to their own lattices. They're at 0 K, with one guest in a small periodic cell. A guest is kept to its named sort of site, in the bulk too, though it may prefer another. In our tests on 6 cases in conducting compounds, twice the area moved the lowest segregation energy by 0.03 eV on average (3% of the mean size, and at most 0.05 eV), and the change in the work of separation by 0.02 eV on average (2% of the mean size, and at most 0.03 eV). Harder searches on other potentials found a form over 0.05 eV lower, in the bulk or at the boundary, in 1 of 20 random cases, and on the faces in 1 of 20. The wider cells were of NiAl, RuAl and TiN, the searches were in those, ZrN and TaN, and neither had a silicide or an antisite. Too few measurements could be compared to pass or fail our changes to cohesion in conducting compounds. r²SCAN had the right sign for 0 of 2 guests that mechanical tests find to strengthen NiAl's boundaries, or for 2 of 2 with the guest left where the cut finds it. No other compound was checked."}, {"for": ["Mn in place of Si", "Co in place of Si"], "about": "r²SCAN relaxations, from a learned potential's search, with the other methods as single points on those structures, scaled to their own lattices. They're at 0 K, with one guest in a small periodic cell. A guest is kept to its named sort of site, in the bulk too, though it may prefer another. In our tests on 6 cases in conducting compounds, twice the area moved the lowest segregation energy by 0.03 eV on average (3% of the mean size, and at most 0.05 eV), and the change in the work of separation by 0.02 eV on average (2% of the mean size, and at most 0.03 eV). Harder searches on other potentials found a form over 0.05 eV lower, in the bulk or at the boundary, in 1 of 20 random cases, and on the faces in 1 of 20. The wider cells were of NiAl, RuAl and TiN, the searches were in those, ZrN and TaN, and neither had a silicide or an antisite. Too few measurements could be compared to pass or fail our changes to cohesion in conducting compounds. r²SCAN had the right sign for 0 of 2 guests that mechanical tests find to strengthen NiAl's boundaries, or for 2 of 2 with the guest left where the cut finds it. No other compound was checked."}], "members": [{"member": "B in place of Si", "r²SCAN": -0.1, "PBEsol": -0.09, "RPBE": -0.14}, {"member": "C in place of Si", "r²SCAN": -0.3, "PBEsol": -0.38, "RPBE": -0.38}, {"member": "Mg in place of Si", "r²SCAN": -1.01, "PBEsol": -1.01, "RPBE": -0.91}, {"member": "Al in place of Si", "r²SCAN": -0.19, "PBEsol": -0.2, "RPBE": -0.15}, {"member": "P in place of Si", "r²SCAN": -0.37, "PBEsol": -0.31, "RPBE": -0.38}, {"member": "S in place of Si", "r²SCAN": -1.18, "PBEsol": -0.97, "RPBE": -1.22}, {"member": "Cl in place of Si", "r²SCAN": -3.3, "PBEsol": -2.9, "RPBE": -3.29}, {"member": "Ti in place of Si", "r²SCAN": -0.05, "RPBE": -0.04}, {"member": "Mn in place of Si", "r²SCAN": -0.33}, {"member": "Co in place of Si", "r²SCAN": 0.3}, {"member": "Ni in place of Si", "r²SCAN": 0.29, "PBEsol": 0.38, "RPBE": 0.26}, {"member": "Zn in place of Si", "r²SCAN": -0.36, "PBEsol": -0.43, "RPBE": -0.46}, {"member": "As in place of Si", "r²SCAN": -0.79, "PBEsol": -0.71, "RPBE": -0.77}, {"member": "Mo in place of Si", "r²SCAN": 0.16, "PBEsol": 0.14, "RPBE": 0.14}, {"member": "Ru in place of Si", "r²SCAN": 0.2, "PBEsol": 0.35, "RPBE": 0.24}, {"member": "Sn in place of Si", "r²SCAN": -1.5, "PBEsol": -1.38, "RPBE": -1.46}, {"member": "Sb in place of Si", "r²SCAN": -1.74, "PBEsol": -1.55, "RPBE": -1.63}, {"member": "Ta in place of Si", "r²SCAN": -0.03, "RPBE": -0.03}, {"member": "W in place of Si", "r²SCAN": 0.13, "PBEsol": 0.08, "RPBE": 0.1}]}]}